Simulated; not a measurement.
{"formula": "Ag2SiAs2", "space_group": "I-42d", "property": "electric field gradients and quadrupole couplings", "method": {"name": "r²SCAN", "program": "dft", "known_error": "In our tests on 74 crystals, 83 quadrupole couplings of various elements lay typically 10% from the measured ones, and within 25% four times in five, though small ones can be far off."}, "notes": ["The gradients are for atoms at rest. Vzz is the tensor's principal value of largest size. A coupling is the size of eQVzz/h, for the isotope's tabulated quadrupole moment Q (Stone, IAEA, INDC(NDS)-0833, 2021)."], "caution": "Some of these results are doubtful; see the notes after them.", "values": {"sites": {"Ag": {"Vzz_1e21_V_per_m2": 13.2, "asymmetry": 0.09}, "Si": {"Vzz_1e21_V_per_m2": 1.66, "asymmetry": 0.0}, "As": {"Vzz_1e21_V_per_m2": -8.4, "asymmetry": 0.89, "Vzz_axis": "towards a neighbouring Ag", "isotope": "75As", "quadrupole_coupling_size_MHz": 63.2, "highest_NQR_line_MHz": 35.5}}}, "structure": {"cell": {"a": 6.812, "c": 8.878}, "sites": [["Ag", "8d", 0.4434, 0.25, 0.125], ["Si", "4a", 0, 0, 0], ["As", "8d", 0.8255, 0.25, 0.125]], "relaxed_in": "r²SCAN", "starting_structure": "a guess, made by putting other elements into another crystal's structure, and relaxing or resizing it with learned potentials"}, "ground_state": {"method": "r²SCAN", "program": "dft", "energy_above_hull_meV_per_atom": 56, "magnetic_order": "none"}, "notes_on_the_results": {"notes": ["By Löwdin's projections, As's p orbital along the axis of Vzz holds 1.51 electrons, and the two across it 1.20 each on average. These counts move charge from anions to cations, so they compare only between sites with like neighbours, and to about 0.03 electron. In our tests such counts followed large changes of a gradient, but not always those of about 10%.", "Where the asymmetry is near 1, Vzz's sign and axis say little.", "The remaining notes are on the crystal's structure and ground state.", "In r²SCAN, a gap as narrow as this crystal's is often half the real one, or less."]}, "run_times": {"this_property": ["r²SCAN single point with electric field gradients (10 atoms, 192 k-points): 15 s on 4 vCPUs (AMD EPYC).", "r²SCAN single point (10 atoms, 192 k-points): 20 s on 4 vCPUs (AMD EPYC).", "Together these used 2.3 vCPU-minutes."]}}